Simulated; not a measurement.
{"formula": "Sc2Mo3Si4", "space_group": "Pnma", "property": "surface energy and work function", "of": {"face": "(1 0 0)", "terminations": ["Mo3Si2, with Si at 0.22 Å beneath it as cut", "Si, with 4 Sc at 0.21 Å beneath it as cut"]}, "method": {"name": "r²SCAN on a slab", "program": "dft", "known_error": "In our r²SCAN tests, work functions were 0.2 eV too low on average and up to 0.7 (37 faces of 16 crystals), and five elements' mean surface energies within 21% of measurement; compounds' are untested."}, "notes": ["The surface stress is rough: in our test on one face of a metal, it went from 0.8 to 1.9 N/m with the mesh and the thickness.", "The slab's two sides differ, so its energy and stress are their means, and any pair of numbers is in the order of the terminations.", "The slab is bare and stoichiometric. A learned potential (PET-OMat) chose its cut and starting positions, from which r²SCAN relaxed it, with its middle held. A reconstruction may have been missed, and no other thickness was tried."], "caution": "The crystal's structure or ground state is in some doubt; see the notes after the results.", "values": {"mean_surface_energy_J_per_m2": 2.35, "work_function_eV": [4.53, 3.49], "mean_tensile_surface_stress_averaged_over_directions_N_per_m": 2.3, "outer_atoms_move_out_from_slab_middle_A": [{"Mo": {"least": -0.24, "greatest": -0.14}, "Si": 0.01}, {"Si": 0.05}]}, "structure": {"cell": {"a": 6.539, "b": 12.628, "c": 6.774}, "sites": [["Sc", "8d", 0.0032, 0.0929, 0.1697], ["Mo", "4c", 0.1651, 0.25, 0.4943], ["Mo", "8d", 0.1708, 0.6236, 0.3334], ["Si", "4c", 0.0329, 0.25, 0.8749], ["Si", "4c", 0.299, 0.25, 0.1383], ["Si", "8d", 0.1642, 0.0449, 0.5372]], "relaxed_in": "r²SCAN", "starting_structure": "a calculated one from the Materials Project", "slab": {"atoms": 72, "thickness_A": 13.1, "surface_cell": {"a": 6.77, "b": 12.63, "gamma": 90.0}}}, "ground_state": {"method": "r²SCAN", "program": "dft", "energy_above_hull_meV_per_atom": 0, "magnetic_order": "none"}, "notes_on_the_results": {"notes": ["The cut breaks 14.0 Mo–Si (2.51 to 2.72 Å), 14.0 Sc–Si (2.69 to 2.93 Å), 11.7 Sc–Mo (3.14 to 3.49 Å), 4.7 Mo–Mo (2.96 Å), 4.7 Sc–Sc (3.45 Å) and 3.5 Si–Si (2.48 to 2.49 Å) bonds per nm², for the two new faces together.", "Another cut of this face gives 2.29 J/m².", "The remaining notes are on the crystal's structure and ground state.", "Learned potentials relaxed some other structures of this formula and put them higher, and DFT didn't calculate them, so one may still be lower."]}, "run_times": {"this_property": ["The learned potential PET-OMat, first guess at the structure, which DFT may not use (36 atoms): 11 s on 4 vCPUs (AMD EPYC).", "The learned potential PET-OMat, screening and relaxations of candidate slabs, 4 runs: from 57 s (at most 112 atoms, 1 face) to 4.8 min (at most 112 atoms, 12 faces) on 16 vCPUs (AMD EPYC), summing to 9.8 min.", "r²SCAN relaxation in a fixed cell, 4 runs (cell with vacuum): from 36 s (36 atoms, 36 k-points, 5 steps) to 2.5 min (72 atoms, 18 k-points, 7 steps) on 16 vCPUs (AMD EPYC), summing to 5.6 min.", "r²SCAN single point, 7 runs: from 26 s (36 atoms, 72 k-points, cell with vacuum) to 1.8 min (72 atoms, 40 k-points, cell with vacuum) on 16 vCPUs (AMD EPYC), summing to 6.9 min.", "Together these used 5.9 vCPU-hours.", "These runs were for 4 cuts of its faces together."]}}